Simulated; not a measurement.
{"formula": "MgPdGa5", "space_group": "P4/mmm", "property": "plasma frequency and Fermi velocity", "method": {"name": "r²SCAN", "program": "The DFT code and BoltzTraP2 26.3.1", "known_error": "In our tests on 28 metals, its plasma frequencies missed the measured ones by 13% in the median and were mostly too high, most of all in the magnets Fe and FeSn, at 1.7 and 2.6 times the measured."}, "notes": ["BoltzTraP2 interpolated the bands from 396 irreducible k-points. The sums over the Fermi surface are at 300 K, without spin–orbit coupling. The plasma frequency is Drude's, unscreened. All electrons are taken to have one mean free path λ, which isn't calculated. Correlations that make electrons heavier are left out."], "values": {"plasma_frequency_eV": 6.9, "rms_fermi_velocity_1e5_m_per_s": 10.3, "resistivity_times_mean_free_path_1e-16_ohm_m2": 11.1, "lowest_plasma_frequency_eV": 6.89, "highest_plasma_frequency_eV": 6.9, "resistivity_times_mean_free_path_along_best_axis_1e-16_ohm_m2": 10.8, "resistivity_times_mean_free_path_along_worst_axis_1e-16_ohm_m2": 11.3}, "structure": {"cell": {"a": 4.425, "c": 6.274}, "sites": [["Mg", "1a", 0, 0, 0], ["Pd", "1b", 0, 0, 0.5], ["Ga", "1c", 0.5, 0.5, 0], ["Ga", "4i", 0, 0.5, 0.2826]], "relaxed_in": "r²SCAN", "starting_structure": "a calculated one from the Alexandria database"}, "ground_state": {"method": "r²SCAN", "program": "dft", "energy_above_hull_meV_per_atom": 69, "magnetic_order": "none"}, "notes_on_the_results": {"notes": ["The plasma frequency is 6.90 eV in the ab plane and 6.89 along c, with a root mean square of 6.90. On their own k-mesh, these sums have 0.30 states per eV and atom at the Fermi level.", "The resistivity times λ is 11.3 × 10⁻¹⁶ Ω m² in the ab plane and 10.8 along c, with a harmonic mean of 11.1."]}, "run_times": {"this_property": ["r²SCAN single point with band energies, 2 runs (7 atoms, 392 k-points): 11 s (bands at 72 k-points) and 15 s (bands at 168 k-points) on 4 vCPUs (AMD EPYC).", "r²SCAN single point with band energies, 3 runs (7 atoms, 392 k-points): from 7 s (bands at 396 k-points) to 11 s (bands at 320 k-points) on 16 vCPUs (AMD EPYC), summing to 27 s.", "BoltzTraP2, band interpolation and Boltzmann transport, 3 runs (7 atoms, 4 bands): from 10 s (72 irreducible k-points) to 11 s (168 irreducible k-points) on 4 vCPUs (Intel Xeon), summing to 31 s.", "Together these used 11 vCPU-minutes."]}}